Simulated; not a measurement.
{"property": "formation energy and charge levels of a defect in a 2D semiconductor or insulator", "host": "monolayer GaSe (GaSe type)", "formula": "GaSe", "defect": "Ge on a site of Se", "symbol": "Ge_Se", "series": ["Atoms on a site of Se, in monolayer GaSe, with what is put in changing", "Monolayers with Ge on the site of an anion, with the host changing"], "method": "Plane-wave PAW DFT in our DFT code, on a free-standing monolayer that repeats only in its plane, with no symmetry and no vibrations. r²SCAN+rVV10 made 85 rough relaxations in a cell of 48 sites at one k-point, from different sites, remade bonds, random moves and net spins, and from the lowest neutral shapes among 120 relaxations in a learned potential. The search had no starts from the learned potential PET-MAD. In 3,051 other cases its starts gave a neutral form over 0.1 eV (4% of a typical gap) below the other first starts' in 1.0%, and such a form of another defect in 2.4%. That test covered only neutral states. r²SCAN+rVV10 relaxed the lowest few at each charge in the main cell of 144 sites at Γ, and HSE06, which has no dispersion here, relaxed the lowest few of those, and each charge's shape at the next. r²SCAN+rVV10 also tried HSE06's lowest. rev-vdW-DF2 relaxed only r²SCAN+rVV10's lowest, or failing that HSE06's. Each of these three functionals has its own lattice, which is held. Forces were brought under 0.025 eV/Å. The charges from −2 to +2 were tried. The screened hybrid is a single point on HSE06's structure. It is r²SCAN with a share of exact exchange that follows the sheet's calculated screening, from 13% at short range to 100% at long range. Spin–orbit coupling is only in the values that name it, which are single points with any moment along the normal. Each listed charge's lowest state in the main cell was tested by our DFT code's search for lower electronic states. A charged cell is corrected to a lone defect by our own form of the dielectric-slab correction (after Komsa and others, Phys. Rev. X 4, 031044), with r²SCAN+rVV10's static polarisabilities and the far atoms' potentials.", "lab_check_and_known_error": "This kind missed its lab check for levels, sites and ionisation energies, and passed it for the type of doping. The levels were measured by tunnelling in Mo and W dichalcogenides on substrates, while these sheets are free, and are themselves uncertain by 0.1 to 0.35 eV. With spin–orbit shifts added, HSE06's one-electron levels missed 21 measured depths by 0.30 eV on average (14% of the gap, against a mark of 10%), mostly by being shallower, and ordered 87% of clearly different pairs rightly. Its charge transition levels missed 12 by 0.29 eV (15%), the screened hybrid's by 0.27 (14%), and both ordered only 55% rightly. HSE06 had the measured type of doping in 24 of 26 cases, and the site, shape or spin in 10 of 14, some of them measured on thicker crystals, and two hosts' ionisation energies missed by 3% on average. Before doubtful measurements were set aside those were 25 of 29, 10 of 15 and, for three hosts, 6%. No formation energy was checked against a measurement. In r²SCAN+rVV10, and mostly in Mo and W dichalcogenides, a cell about twice as large moved formation energies and levels by 0.02 eV on average (under 1% of the mean energy or gap), though a shallow carrier's can move by 0.2. In that functional VASP repeated 49 formation energies to 0.02 eV on average (0.7% of their mean size), and 99 levels to under 0.01 eV (0.3% of the gap). In 59 cases from across this kind, a search with three times the starts found an HSE06 state that was over 0.1 eV lower (4% of a typical gap) at 10 of 195 charges, by up to 0.85 eV, though at none in a Mo or W dichalcogenide.", "definitions": "A defect counts as named while its guests stay near their sites and no other atom leaves its own by most of a bond. Other defects of the same atoms, such as swaps, weren't searched in full. Charge transition levels are thermodynamic, between the lowest shapes and spins found at each charge, and include the weakly screened energy of charging a sheet in vacuum. Of the band gaps, only the screened hybrid's and G₀W₀'s have that energy too, so a level just beyond another method's edge (a negative depth) can be inside a free sheet's gap. The screened hybrid's depths can be a few tenths of an eV too large, as its gap is mostly wider than G₀W₀'s and lacks spin–orbit coupling. A substrate or a dielectric would narrow the gap, and make donors and acceptors shallower. A carrier spreads over the cell if its mean weight on the outer half of the atoms is over 60% of that on all. A charge that is only such a carrier isn't counted, and a method that doesn't hold a charge has no value for its levels. A defect that is positive at mid-gap acts as a donor, and one that is negative as an acceptor, while a neutral one may still be a deep trap. There two charges are given where a level lies within 0.1 eV, and a neutral defect's spread carrier counts as given up. The screening length is 2π times the in-plane polarisability. One-electron levels are Kohn–Sham eigenvalues above that method's valence band, aligned by the far atoms with no charge correction. They're among the ten bands on either side of the last filled one, less those that spread over the cell. Without spin or spin–orbit coupling each holds two electrons. HSE06's solid reservoirs have r²SCAN+rVV10's cells, which are scaled to its own minimum unless they hold layers, chains or molecules. In a limit that is rich in one of the host's elements, the monolayer sets the other's, and no further compound is considered. A method in which the monolayer is unstable against its elements has no such limits. Heights count from the bent sheet, and nearest atoms are in Å from the defect's middle, with z along the normal. Moments are Hirshfeld's. A small v is a vacancy.", "notes": ["Ge_Se(+2) is counted, in r²SCAN+rVV10 and the runs that start from it, with a net spin of 2 μB and another shape. There: One Ge lies 1.58 Å inwards from a site of Se, with 1 Se at 2.50 Å and 3 Ga at 2.52 Å.", "In HSE06 the charge +1 is stable over less than 0.15 eV, which is within the method's error.", "In HSE06 the charge -2 is stable over less than 0.15 eV, which is within the method's error."], "host_values": {"lattice_constants_Å": {"HSE06": [3.776], "r²SCAN+rVV10": [3.751], "rev-vdW-DF2": [3.793]}, "bonds_in_HSE06_Å": {"Ga–Ga": [2.46], "Ga–Se": [2.47]}, "band_gap_eV": {"HSE06": 2.85, "screened hybrid": 3.74, "r²SCAN+rVV10": 2.59, "rev-vdW-DF2": 1.86, "r²SCAN+rVV10 with spin–orbit coupling": 2.57, "G₀W₀ from r²SCAN, on HSE06's structure": 3.68}, "valence_band_from_the_vacuum_eV": {"HSE06": -6.31, "screened hybrid": -6.79, "r²SCAN+rVV10": -6.08, "rev-vdW-DF2": -6.02, "r²SCAN+rVV10 with spin–orbit coupling": -6.06}, "static_screening_length_in_r²SCAN+rVV10_Å": 37.5, "carriers_trapped_by_the_perfect_sheet": {"about": "In the same cells and methods, the sheet with no defect was searched for a pair of holes or of electrons that traps itself, from joined atoms and broken bonds, and in HSE06 for a single carrier, from a few distortions. A positive depth means that they are lower trapped than in the band, and a negative one that the state is metastable. No barrier to trapping was calculated, and none of this was checked against a measurement.", "states": [{"carriers": "two electrons", "structure_in_HSE06": "One Ga lies 0.44 Å inwards and 0.91 Å sideways from a site of Ga, with 2 Ga at 2.42 and 2.65 Å and 2 Se at 2.49 Å. From it, that site's other neighbours are 1 Se at 3.48 Å. One Ga lies 0.45 Å inwards and 0.92 Å sideways from a site of Ga, with 2 Ga at 2.42 and 2.65 Å and 2 Se at 2.48 and 2.50 Å. From it, that site's other neighbours are 1 Se at 3.50 Å. Those two sites are 4.51 Å apart.", "transition": "(0/-2)", "below_the_conduction_band_eV": {"HSE06": -0.55, "screened hybrid": -0.11, "r²SCAN+rVV10": -0.57}}, {"carriers": "a hole", "structure_in_HSE06": "No bond is made or broken. The largest moment is 0.08 μB, on Se.", "transition": "(+1/0)", "above_the_valence_band_eV": {"HSE06": -0.27, "screened hybrid": 0.17}}, {"carriers": "two holes", "structure_in_HSE06": "Of the host's atoms, these have drawn apart: Ga–Ga from 2.46 to 4.26 Å.", "transition": "(+2/0)", "above_the_valence_band_eV": {"HSE06": -0.57, "screened hybrid": -0.21, "r²SCAN+rVV10": -0.91}}]}, "formation_energy_eV_per_formula_unit": {"HSE06": -1.42, "r²SCAN+rVV10": -1.26, "rev-vdW-DF2": -1.06}}, "formation_energy_when_neutral_eV": {"from diamond-structure Ge and solid Se (P3_121)": {"HSE06": 2.8, "r²SCAN+rVV10": 2.9, "rev-vdW-DF2": 2.46}, "on the two limits": "They are lower bounds, since a guest's own compounds with the host's elements may form first, which can raise them by several eV.", "Ga-rich, with Ge from diamond-structure Ge": {"HSE06": 1.38, "r²SCAN+rVV10": 1.64, "rev-vdW-DF2": 1.4}, "Se-rich, with Ge from diamond-structure Ge": {"HSE06": 2.8, "r²SCAN+rVV10": 2.9, "rev-vdW-DF2": 2.46}}, "charge_with_the_Fermi_level_at_mid_gap": {"HSE06": "0", "screened hybrid": "0", "r²SCAN+rVV10": "0", "rev-vdW-DF2": "0"}, "charges_stable_within_the_gap": {"HSE06": [1, 0, -1, -2], "screened hybrid": [1, 0, -1, -2]}, "charge_transition_levels": [{"transition": "(+2/+1)", "from_the_vacuum_eV": {"HSE06": -6.92, "screened hybrid": -7.1, "r²SCAN+rVV10": -7.01, "rev-vdW-DF2": -6.99, "r²SCAN+rVV10 with spin–orbit coupling": -7.01}, "above_the_valence_band_eV": {"HSE06": -0.61, "screened hybrid": -0.31, "r²SCAN+rVV10": -0.93, "rev-vdW-DF2": -0.97, "r²SCAN+rVV10 with spin–orbit coupling": -0.95}, "below_the_conduction_band_eV": {"HSE06": 3.46, "screened hybrid": 4.05, "r²SCAN+rVV10": 3.52, "rev-vdW-DF2": 2.84, "r²SCAN+rVV10 with spin–orbit coupling": 3.52}, "notes_on_the_results": {"caution": ["In HSE06 and the screened hybrid the perfect sheet's own level for trapped holes is deeper than this one or within 0.2 eV of it, so in this step the defect holds them little better, if at all. At the charge +2, r²SCAN+rVV10 has another shape or spin than HSE06, and rev-vdW-DF2 starts from that."]}}, {"transition": "(+1/0)", "from_the_vacuum_eV": {"HSE06": -6.2, "screened hybrid": -6.26, "r²SCAN+rVV10": -6.16, "rev-vdW-DF2": -6.17, "r²SCAN+rVV10 with spin–orbit coupling": -6.15}, "above_the_valence_band_eV": {"HSE06": 0.11, "screened hybrid": 0.53, "r²SCAN+rVV10": -0.08, "rev-vdW-DF2": -0.15, "r²SCAN+rVV10 with spin–orbit coupling": -0.09}, "below_the_conduction_band_eV": {"HSE06": 2.74, "screened hybrid": 3.2, "r²SCAN+rVV10": 2.67, "rev-vdW-DF2": 2.02, "r²SCAN+rVV10 with spin–orbit coupling": 2.66}}, {"transition": "(0/-1)", "from_the_vacuum_eV": {"HSE06": -4.38, "screened hybrid": -4.57, "r²SCAN+rVV10": -4.53, "rev-vdW-DF2": -4.51, "r²SCAN+rVV10 with spin–orbit coupling": -4.53}, "above_the_valence_band_eV": {"HSE06": 1.93, "screened hybrid": 2.23, "r²SCAN+rVV10": 1.55, "rev-vdW-DF2": 1.51, "r²SCAN+rVV10 with spin–orbit coupling": 1.52}, "below_the_conduction_band_eV": {"HSE06": 0.91, "screened hybrid": 1.51, "r²SCAN+rVV10": 1.04, "rev-vdW-DF2": 0.35, "r²SCAN+rVV10 with spin–orbit coupling": 1.04}}, {"transition": "(-1/-2)", "from_the_vacuum_eV": {"HSE06": -3.53, "screened hybrid": -3.5, "r²SCAN+rVV10": -3.53, "rev-vdW-DF2": -3.87, "r²SCAN+rVV10 with spin–orbit coupling": -3.53}, "above_the_valence_band_eV": {"HSE06": 2.78, "screened hybrid": 3.3, "r²SCAN+rVV10": 2.55, "rev-vdW-DF2": 2.14, "r²SCAN+rVV10 with spin–orbit coupling": 2.52}, "below_the_conduction_band_eV": {"HSE06": 0.07, "screened hybrid": 0.44, "r²SCAN+rVV10": 0.04, "rev-vdW-DF2": -0.28, "r²SCAN+rVV10 with spin–orbit coupling": 0.04}}], "agreement_of_the_methods": "HSE06, r²SCAN+rVV10 and rev-vdW-DF2 agree on the sign of the formation energy from the elements, and span 0.44 eV, or 15% of the largest. HSE06, screened hybrid, r²SCAN+rVV10 and rev-vdW-DF2 agree on its charge at mid-gap. From the vacuum, the 4 functionals' (+2/+1) levels span 0.18 eV, or 6% of HSE06's gap. From the vacuum, the 4 functionals' (+1/0) levels span 0.10 eV, or 4% of HSE06's gap. From the vacuum, the 4 functionals' (0/-1) levels span 0.19 eV, or 7% of HSE06's gap. From the vacuum, the 4 functionals' (-1/-2) levels span 0.37 eV, or 13% of HSE06's gap.", "states": [{"charge": 2, "method": "HSE06", "net_spin_μB": 0, "structure": "One Ge lies 1.51 Å inwards and 0.40 Å sideways from a site of Se, with 4 Ga at 2.37, 2.43, 2.49 and 2.52 Å. Of the host's atoms, these have drawn apart: Ga–Ga from 2.46 to 3.50 Å and Ga–Ga from 2.46 to 3.70 Å. The sheet bends by 0.4 Å across the cell.", "Bader_charges_e": ["Ge -0.43"], "one_electron_levels_in_the_gap_eV": {"HSE06": ["1.81: empty, 60% on Ga, 35% on Se, 6% on Ge", "2.46: empty, 58% on Ga, 40% on Se", "2.55: empty, 58% on Ga, 37% on Se, 6% on Ge", "2.58: empty, 51% on Ga, 42% on Se, 6% on Ge", "2.83: empty, 56% on Ga, 39% on Se, 5% on Ge"], "r²SCAN+rVV10 with spin–orbit coupling": ["0.18: empty", "0.23: empty", "1.96: empty", "2.08: empty", "2.30: empty", "2.40 (×3): empty", "2.46 (×2): empty"]}, "charge_correction_eV": 2.96, "nearest_atoms": ["Ge -0.17 0.10 0.81", "Ga -1.89 1.01 2.17", "Ga -0.05 -2.25 1.41", "Ga 2.12 1.08 0.79", "Ga -1.39 0.79 -1.29", "Se 3.82 -0.07 2.13", "Ga 2.35 1.10 -1.64", "Se 1.99 -3.30 2.07", "Se 2.09 3.08 2.22", "Se 0.35 0.04 -2.93"], "next_states_found": [{"higher_by_eV": {"HSE06": 0.04}, "net_spin_μB": 0, "structure": "One Ge lies 1.25 Å inwards and 0.09 Å sideways from a site of Se, with 3 Ga at 2.42 and 2.46 (×2) Å and 1 Se at 2.53 Å. Of the host's atoms, these have drawn apart: Ga–Ga from 2.46 to 3.74 Å."}, {"higher_by_eV": {"HSE06": 0.13}, "net_spin_μB": 2, "structure": "One Ge lies 1.59 Å inwards from a site of Se, with 1 Se at 2.49 Å and 3 Ga at 2.55 Å."}]}, {"charge": 1, "method": "HSE06", "net_spin_μB": 1, "structure": "One Ge lies 1.39 Å inwards from a site of Se, with 3 Ga at 2.47 (×2) and 2.50 Å and 1 Se at 2.52 Å.", "largest_moments_μB": ["Ge 0.20", "Ga 0.19", "Ga 0.14", "Se 0.09", "Se 0.09"], "Bader_charges_e": ["Ge -0.05"], "one_electron_levels_in_the_gap_eV": {"HSE06": ["2.60: up, empty, 64% on Ga, 34% on Se", "0.01: down, filled, 44% on Ga, 39% on Se, 17% on Ge", "0.79: down, empty, 49% on Ga, 33% on Se, 18% on Ge", "2.65: down, empty, 64% on Ga, 35% on Se"], "r²SCAN+rVV10 with spin–orbit coupling": ["0.39: empty", "2.23: empty", "2.28: empty", "2.48: empty"]}, "charge_correction_eV": 0.75, "nearest_atoms": ["Ge -0.02 -0.01 1.08", "Ga 0.07 -2.48 1.23", "Ga -2.11 1.30 1.23", "Ga 2.13 1.23 1.35", "Se -0.06 -0.03 -1.44", "Ga 2.08 1.20 -1.20", "Ga -2.29 1.35 -1.21", "Ga 0.02 -2.66 -1.21", "Se -1.89 -3.30 2.43", "Se -3.80 0.01 2.43"], "next_states_found": [{"higher_by_eV": {"HSE06": 0.18}, "net_spin_μB": 1, "structure": "One Ge lies 1.42 Å inwards and 0.42 Å sideways from a site of Se, with 4 Ga at 2.35, 2.50 (×2) and 2.53 Å. Of the host's atoms, these have drawn apart: Ga–Ga from 2.46 to 3.49 Å. The sheet bends by 0.3 Å across the cell."}]}, {"charge": 0, "method": "HSE06", "net_spin_μB": 0, "structure": "One Se lies 1.09 Å inwards from a site of Se, with 1 Ge at 2.54 Å and 3 Ga at 2.59 Å. One Ge lies 1.13 Å inwards from a site of Se, with 3 Ga at 2.44 Å and 1 Se at 2.54 Å. Those two sites are 4.76 Å apart, one above the other.", "Bader_charges_e": ["Se -0.83", "Ge -0.14"], "one_electron_levels_in_the_gap_eV": {"HSE06": ["0.17 (×2): filled, 46% on Ga, 36% on Se, 18% on Ge", "2.78: empty, 62% on Ga, 37% on Se"], "r²SCAN+rVV10 with spin–orbit coupling": ["0.13 (×2): filled", "0.19 (×2): filled", "2.42 (×2): empty"]}, "nearest_atoms": ["Se 0.00 0.00 -1.22", "Ge 0.00 0.00 1.32", "Ga -2.11 1.22 1.36", "Ga 0.00 -2.44 1.36", "Ga 2.11 1.22 1.36", "Ga -2.24 1.29 -1.08", "Ga 0.00 -2.59 -1.08", "Ga 2.24 1.30 -1.08", "Se 1.93 -3.29 -2.43", "Se 3.82 -0.02 -2.42", "Se -1.92 -3.29 -2.43", "Se -3.81 -0.02 -2.43", "Se -1.89 3.31 -2.43", "Se 1.89 3.31 -2.42"], "next_states_found": [{"higher_by_eV": {"HSE06": 0.15}, "net_spin_μB": 0, "structure": "One Ge lies 0.54 Å inwards from a site of Se, with 3 Ga at 2.40 Å."}]}, {"charge": -1, "method": "HSE06", "net_spin_μB": 1, "structure": "One Ge lies 0.08 Å inwards from a site of Se, with 3 Ga at 2.40 Å.", "largest_moments_μB": ["Ge 0.57", "Ga 0.06", "Ga 0.06", "Ga 0.06"], "Bader_charges_e": ["Ge -0.32"], "one_electron_levels_in_the_gap_eV": {"HSE06": ["0.31 (×2): up, filled, 42% on Ga, 37% on Se, 21% on Ge", "1.04: up, filled, 42% on Ge, 35% on Ga, 23% on Se", "0.01 (×2): down, filled, 63% on Se, 35% on Ga", "0.44 (×2): down, filled, 43% on Ga, 34% on Se, 23% on Ge", "2.36: down, empty, 42% on Ge, 39% on Ga, 19% on Se"], "r²SCAN+rVV10 with spin–orbit coupling": ["0.01 (×4): filled", "0.29: filled", "0.37 (×2): filled", "0.46: filled", "0.95: filled", "1.93: empty"]}, "charge_correction_eV": 0.73, "nearest_atoms": ["Ge 0.00 0.00 2.40", "Ga 0.00 -2.19 1.41", "Ga -1.90 1.09 1.41", "Ga 1.90 1.09 1.41", "Se 1.93 3.35 2.46", "Se -1.93 3.35 2.46", "Se 1.94 -3.35 2.46", "Se 3.87 -0.01 2.46", "Se -1.94 -3.35 2.46", "Se -3.87 -0.01 2.46"], "next_states_found": [{"higher_by_eV": {"HSE06": 1.11}, "net_spin_μB": 1, "structure": "One Se lies 1.10 Å inwards from a site of Se, with 1 Ge at 2.52 Å and 3 Ga at 2.62 Å. One Ge lies 1.14 Å inwards from a site of Se, with 3 Ga at 2.45 Å and 1 Se at 2.52 Å. Those two sites are 4.76 Å apart, one above the other."}]}, {"charge": -2, "method": "HSE06", "net_spin_μB": 0, "structure": "One Ge lies 0.50 Å outwards from a site of Se, with 3 Ga at 2.45 Å.", "Bader_charges_e": ["Ge -0.23"], "one_electron_levels_in_the_gap_eV": {"HSE06": ["0.03: filled, 61% on Se, 36% on Ga", "0.16 (×2): filled, 65% on Se, 34% on Ga", "0.77 (×2): filled, 42% on Ga, 32% on Se, 26% on Ge", "1.11: filled, 40% on Ga, 35% on Ge, 25% on Se"], "r²SCAN+rVV10 with spin–orbit coupling": ["0.04 (×2): filled", "0.17 (×4): filled", "0.73 (×2): filled", "0.80 (×2): filled", "1.06 (×2): filled"]}, "charge_correction_eV": 2.97, "nearest_atoms": ["Ge 0.00 0.00 3.01", "Ga 0.00 -1.93 1.50", "Ga -1.67 0.96 1.50", "Ga 1.67 0.96 1.50", "Se 1.93 -3.32 2.45", "Se 3.84 -0.01 2.45", "Se 1.91 3.33 2.45", "Se -3.84 -0.01 2.45", "Se -1.91 3.33 2.45", "Se -1.93 -3.32 2.45"]}], "lowest_neutral_shapes_of_the_search": [{"method": "r²SCAN+rVV10, roughly, in the small cell", "above_the_lowest_eV": 0.0, "net_spin_μB": 0, "structure": "One Ge lies 0.54 Å inwards from a site of Se, with 3 Ga at 2.37 Å."}, {"method": "r²SCAN+rVV10, roughly, in the small cell", "above_the_lowest_eV": 0.0, "net_spin_μB": 0, "structure": "One Ge lies 1.26 Å inwards from a site of Se, with 3 Ga at 2.42 Å and 1 Se at 2.56 Å."}, {"method": "r²SCAN+rVV10, roughly, in the small cell", "above_the_lowest_eV": 0.2, "net_spin_μB": 0, "structure": "One Ge lies 1.18 Å inwards and 0.30 Å sideways from a site of Se, with 4 Ga at 2.29, 2.42 (×2) and 2.59 Å. Of the host's atoms, these have drawn apart: Ga–Ga from 2.43 to 3.26 Å. The sheet bends by 0.2 Å across the cell."}, {"method": "r²SCAN+rVV10, roughly, in the small cell", "above_the_lowest_eV": 0.61, "net_spin_μB": 2, "structure": "One Ge lies 0.07 Å inwards and 0.06 Å sideways from a site of Se, with 3 Ga at 2.43 (×2) and 2.56 Å."}], "run_times": ["r²SCAN+rVV10 single point in our DFT code (48 atoms): 17 s on 4 vCPUs (AMD EPYC).", "r²SCAN+rVV10 rough relaxations of the search, up to eight in turn, in our DFT code, 20 runs (48 atoms): 29 to 1,206 s each on 4 vCPUs (AMD EPYC, AMD EPYC 9755).", "relaxations with a learned potential, and not DFT (48 atoms): 8 s on one shared H100.", "r²SCAN+rVV10 single point in our DFT code, 7 runs (144 atoms): 64 to 283 s each on 16 vCPUs (AMD EPYC, AMD EPYC 9755).", "r²SCAN+rVV10 relaxation in our DFT code, 14 runs (144 atoms): 90 to 748 s each on 16 vCPUs (AMD EPYC, AMD EPYC 9755, Intel Xeon 6975P-C).", "HSE06 single point in our DFT code (144 atoms): 14 s on one H200.", "HSE06 relaxation in our DFT code, 14 runs (144 atoms): 15 to 33 s each on one H100.", "HSE06 relaxation in our DFT code, 4 runs (144 atoms): 14 to 35 s each on one H200.", "HSE06 search for a lower electronic state in our DFT code, 6 runs (144 atoms): 43 to 59 s each on one H100.", "r²SCAN+rVV10 search for a lower electronic state in our DFT code, 7 runs (144 atoms): 299 to 1,180 s each on 16 vCPUs (AMD EPYC 9755, Intel Xeon 6975P-C).", "screened hybrid single point in our DFT code (144 atoms): 48 s on one H200.", "screened hybrid single point with a search for a lower electronic state in our DFT code, 5 runs (144 atoms): 65 to 158 s each on one H100.", "rev-vdW-DF2 single point in our DFT code (144 atoms): 47 s on 16 vCPUs (AMD EPYC).", "rev-vdW-DF2 relaxation with a search for a lower electronic state in our DFT code, 5 runs (144 atoms): 188 to 612 s each on 16 vCPUs (AMD EPYC 9755, Intel Xeon 6975P-C).", "r²SCAN+rVV10 spin–orbit single point in our DFT code (144 atoms): 16 s on one H200.", "r²SCAN+rVV10 spin–orbit single point with a search for a lower electronic state in our DFT code, 5 runs (144 atoms): 17 to 115 s each on one H100."]}